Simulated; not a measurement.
{"formula": "Gd2ZnFeO6", "space_group": "R-3", "property": "band gap", "method": {"name": "HSE06, without phonons or spin–orbit coupling", "program": "dft", "known_error": "In our tests HSE06 and r²SCAN disagreed on which magnets are half-metals, as on Co₂MnSi and Co₂FeSi, and we have no test of one spin's gap against measurement."}, "notes": ["HSE06 exaggerates a metal's splitting of the spins, and can make a half-metal of one that really has no such gap, or no moments.", "The calculation keeps the crystal's symmetry, so it could miss a gap that needs orbitals or charges to order, or atoms to pair.", "The remaining notes are on the crystal's structure and ground state.", "r²SCAN+U can choose the wrong magnetic order, or give one to a crystal that really has none."], "caution": "The crystal's structure or ground state is in some doubt; see the notes after the results.", "values": {"band_gap_eV": 0.0, "gap_of_one_spin_eV": 3.85, "sizes_of_the_largest_moments_within_atomic_spheres_μB": {"Gd": 6.88, "Fe": 3.62}}, "structure": {"cell": {"a": 5.514, "c": 12.932}, "sites": [["Gd", "6c", 0, 0, 0.2535], ["Zn", "3a", 0, 0, 0], ["Fe", "3b", 0, 0, 0.5], ["O", "18f", 0.0132, 0.4177, 0.2505]], "relaxed_in": "r²SCAN+U (U = 2.5 eV on Fe)", "starting_structure": "a guess, made by putting other elements into a known structure and scaling its cell"}, "ground_state": {"method": "r²SCAN+U", "program": "dft", "energy_above_hull_meV_per_atom": 80, "band_gap_eV": 0.0, "magnetic_order": "ferromagnetic"}, "notes_on_the_results": {"notes": ["It is a half-metal in HSE06: the minority spin has a gap of 3.85 eV, with the Fermi level about 1.5 eV above the gap's lower edge.", "HSE06's result is from a start with the d or f orbitals filled another way.", "From the usual start a spin shrank or turned over, and the run ended 7 meV per atom higher, with no atom moved.", "In r²SCAN+U it is a half-metal too.", "The remaining notes are on the crystal's structure and ground state.", "The Fe ions lie on a symmetry axis and, by a rough count from the net moment, may have their d level partly filled, and no run started from a Jahn–Teller distortion that alternates from ion to ion. So r²SCAN+U could have missed a gap that needs such a distortion, or an order of the orbitals or charges.", "The crystal comes out as a metal with its U, which suits insulators: a U favours moments, and an order of charges or orbitals that would open a gap can be missed."]}, "run_times": {"this_property": ["HSE06 single point with band energies, 2 runs (10 atoms, 5×5×5 k-mesh, bands at 7 k-points, spin-polarised): 52 to 64 s each on 16 vCPUs (Intel Xeon).", "PBEsol+U single point, 6 runs (10 atoms, 3×3×3 k-mesh, spin-polarised): 5 to 14 s each on 4 vCPUs (Intel Xeon), summing to 59 s.", "PBEsol+U search for the lowest filling of the orbitals (10 atoms, 3×3×3 k-mesh, spin-polarised, light settings): 1.7 min on 4 vCPUs (Intel Xeon).", "Together these used 42 vCPU-minutes."]}}